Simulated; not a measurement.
{"formula": "Na2NbS3", "space_group": "P-1", "property": "relaxed structure and formation energy", "method": {"name": "r²SCAN", "program": "dft", "known_error": "On compounds other than oxides and halides in our tests, it missed measured formation enthalpies by 0.06 eV per atom and volumes by 1.6% on average. Its competing phases and elements may have used any of our builds. Put on one zero, their energies agreed within 0.13 meV per atom in nine of ten, but about one magnetic run in fifty ended in another state."}, "notes": ["A learned potential took the relaxation's first steps, and DFT finished it. No distortion of lower symmetry was looked for, except any that an order of spins or orbitals brings, so the crystal may be unstable against one.", "The hull is built from a list of measured and predicted phases of these elements, in the same method. Most of those were relaxed by a learned potential and then loosely by DFT, which in a few left the potential's cell as it was.", "In our tests the cohesive energies of 22 transition metals missed by 0.4 eV per atom on average, and a compound carries its elements' errors in proportion.", "A label such as Na1 counts that element's sites, in the structure's order.", "The formation energy is relative to bcc Na, bcc Nb and orthorhombic S₈.", "Our list of phases has no other structure of this formula, so none was compared."], "structure": {"cell": {"a": 6.395, "b": 6.408, "c": 6.984, "alpha": 82.4, "beta": 71.13, "gamma": 61.32}, "sites": [["Na", "1a", 0, 0, 0], ["Na", "1f", 0.5, 0, 0.5], ["Na", "2i", 0.1353, 0.6952, 0.5029], ["Nb", "2i", 0.3589, 0.3631, 0.002], ["S", "2i", 0.0612, 0.3722, 0.7903], ["S", "2i", 0.3025, 0.9903, 0.2084], ["S", "2i", 0.4359, 0.6427, 0.7598]], "relaxed_in": "r²SCAN", "before_relaxation": {"source": "a calculated one from the Alexandria database", "space_group": "P-1", "cell": {"a": 6.443, "b": 6.453, "c": 7.051, "alpha": 82.34, "beta": 71.19, "gamma": 61.31}, "sites": [["Na", "1a", 0, 0, 0], ["Na", "1f", 0.5, 0, 0.5], ["Na", "2i", 0.1341, 0.6962, 0.502], ["Nb", "2i", 0.3587, 0.3631, 0.0027], ["S", "2i", 0.0608, 0.3749, 0.7923], ["S", "2i", 0.3056, 0.9908, 0.2064], ["S", "2i", 0.4373, 0.6409, 0.7596]]}}, "values": {"formation_energy_eV_per_atom": -1.32, "energy_above_hull_meV_per_atom": 40, "cohesive_energy_eV_per_atom": 4.23, "band_gap_eV": 0.71, "gap_is_direct": false, "least_direct_gap_eV": 0.76, "density_g_per_cm3": 3.29, "volume_Å3_per_atom": 19.79, "magnetic_order": "none", "dimensions_of_bonding": 3, "is_polar": false, "nearest_neighbours_Å": {"Nb–S": 2.41, "Na–S": 2.74}, "neighbours": {"Na1": "6 S (4 at 2.75 and 2 at 2.77 Å) [NaS₆ octahedron, angles 84 to 96°]", "Na2 and Na3": "6 S at 2.74 to 2.97 Å [NaS₆ octahedron, angles 76 to 106°]", "Nb": "6 S at 2.41 to 2.74 Å and 1 Nb at 3.05 Å [NbS₆ octahedron, uneven bonds, angles 76 to 102°]", "S1": "2 Nb at 2.44 and 2.74 Å and 4 Na at 2.75 to 2.97 Å", "S2": "2 Nb at 2.47 and 2.74 Å and 4 Na at 2.74 to 2.91 Å", "S3": "2 Nb at 2.41 and 2.42 Å (78° apart) and 4 Na (2 at 2.77, 1 at 2.83 and 1 at 2.91 Å)"}, "shortest_distances_of_other_pairs_Å": {"Na–Na": 3.43, "Na–Nb": 3.6}, "lowest_mixture_of_other_formulas": [{"formula": "Na3NbS4", "space_group": "Fdd2", "share_of_atoms": 0.667, "formation_energy_eV_per_atom": -1.324, "structure_is_from": "the Materials Project"}, {"formula": "NaNbS2", "space_group": "P6_3/mmc", "share_of_atoms": 0.333, "formation_energy_eV_per_atom": -1.433, "structure_is_from": "the Materials Project"}], "energy_above_that_mixture_meV_per_atom": 40}, "notes_on_the_results": {"notes": ["Through its 6 S, Na1 shares edges with 6 Na and 6 Nb, and corners with 6 Na (Na–S–Na 165 to 176°). Through their 6 S, Na2 and Na3 each share edges with 8 Na and 4 Nb, and corners with 2 Na (Na–S–Na 165 to 176°) and 4 Nb. Through its 6 S, Nb shares edges with 9 Na and 3 Nb, and corners with 6 Na.", "No moments survive from a start with parallel spins.", "The band gap is indirect, from the zone-boundary point k = (0, 0, 0.5) to the zone-boundary point k = (0, 0.5, −0.5). The least direct gap lies at a point near k = (0.33, −0.17, 0.29). Here k is in the reciprocal axes of the conventional cell.", "At its size, the gap in r²SCAN is typically 20 to 40% too narrow, by our tests, and can be under half the real one."]}, "run_times": {"relaxation_and_ground_state": ["The learned potential PET-MAD, first guess at the structure, which DFT may not use (12 atoms): 10 s on 4 vCPUs (AMD EPYC).", "r²SCAN single point (12 atoms, 48 k-points, spin-polarised): 7 s on 4 vCPUs (AMD EPYC).", "r²SCAN single point, 2 runs (12 atoms): 5 s (6×6×6 k-mesh) and 26 s (180 k-points) on 16 vCPUs.", "r²SCAN relaxation (12 atoms, 90 k-points, 7 steps): 9 s on 16 vCPUs (AMD EPYC).", "r²SCAN single point with band energies, 3 runs (12 atoms, 100 k-points): from 4 s (bands at 30 k-points) to 8 s (bands at 303 k-points) on 16 vCPUs (AMD EPYC), summing to 18 s.", "Together these used 17 vCPU-minutes."]}}